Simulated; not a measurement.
{"formula": "Zr6GaBi", "space_group": "Pm-3", "property": "optical response and colour of a metal", "method": {"name": "r²SCAN", "program": "dft", "known_error": "In our tests on 21 metals, its reflectance near 633 nm missed the measured one by 4 percentage points in the median, but by 19 to 28 in copper, TiN and AuAl₂, and in an earlier test by 38 in VN."}, "notes": ["The spectrum is that of independent particles, without local fields or spin–orbit coupling. The free electrons' damping isn't calculated, but taken as 0.1 eV. The transitions between bands are smeared by 0.1 eV, and their lifetimes, which would smooth peaks and dips, are left out.", "A reflectance is a flat surface's at normal incidence, and the colour is that of its mirror reflection in daylight. They and ε are means over polarisations. The film is free-standing and has that mean ε, and the sunlight is AM1.5G. The sphere is far smaller than the wavelength, and a value for a range is a mean over photon energy.", "These are the figures of the magnetic order that is given, and can change much with that order. The plasma energy and colour can be far off if the moments are false.", "The lowest plasmon is taken as the first energy at which ε₁ rises through zero with an ε₂ under 2, or under 5 if that zero is sharp. The strongest peak of energy loss can lie far higher. Over 8 eV ε₁ often grazes zero, so the plasmon can be many eV wide, and another zero could have counted. Its energy hasn't been tested against measurement."], "caution": "The crystal's structure or ground state is in some doubt; see the notes after the results.", "values": {"unscreened_plasma_energy_of_free_electrons_eV": 3.47, "lowest_plasmon_eV": 16.38, "interband_onset_eV": null, "reflectance_percent": {"450 nm": 50, "550 nm": 57, "633 nm": 57, "650 nm": 57}, "permittivity_at_633_nm": {"ε1": -2.7, "ε2": 21}, "interband_ε2": {"0.5 eV": 107, "0.75 eV": 55, "1 eV": 43, "1.25 eV": 33, "1.5 eV": 25, "2 eV": 21, "3 eV": 14, "5 eV": 9.5}, "plasmonic_quality_−ε1/ε2_at_633_nm": 0.13, "colour_CIELAB": {"L*": 80, "a*": -2, "b*": 6, "C*": 6}, "sunlight_absorbed_by_an_opaque_piece_percent": 38, "daylight_through_a_10_nm_film_percent": 23, "absorption_of_a_small_sphere_in_water_um2_per_um3": {"400 to 700 nm": 16, "700 to 1350 nm": 5.0}, "mean_interband_ε2_from_800_to_2500_nm": 47}, "structure": {"cell": {"a": 5.602}, "sites": [["Zr", "6f", 0.2433, 0, 0.5], ["Ga", "1a", 0, 0, 0], ["Bi", "1b", 0.5, 0.5, 0.5]], "relaxed_in": "r²SCAN", "starting_structure": "a calculated one from the Alexandria database"}, "ground_state": {"method": "r²SCAN", "program": "dft", "energy_above_hull_meV_per_atom": 114, "magnetic_order": "ferromagnetic"}, "notes_on_the_results": {"notes": ["With the transitions between bands, the lowest plasmon lies at 16.38 eV, where the mean ε₁ rises through zero and ε₂, with the free electrons' part, is 0.40.", "The mean ε₂ of the transitions between bands is already over 1 at 0.3 eV, the lowest energy that is looked at, so no onset is given. A clear window, in which it stays under 1 just above the plasmon, is looked for only where the plasmon lies under 5 eV.", "The absorption of a small sphere of it in water has no strong, clear peak between 0.5 and 5 eV, but rises to 50 μm² per μm³ by 5 eV. The sphere's plasmon needs ε₁ near −3.5 and a small ε₂.", "The remaining notes are on the crystal's structure and ground state.", "DFT often gives a metal weak moments that the real one lacks, so this one's may not be real."]}, "run_times": {"this_property": ["r²SCAN single point with independent-particle optics (8 atoms, 500 k-points, 133 bands, k·p interpolation between the k-points, spin-polarised): 3.1 min on 4 vCPUs (Intel Xeon)."]}}